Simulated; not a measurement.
{"formula": "Pb2MnO4", "space_group": "P-42_1c", "property": "the paramagnet's gap, local moments and mass enhancement, from its d electrons' repulsion", "method": {"name": "DFT+DMFT, starting from the crystal as relaxed in r²SCAN+U (U = 1.7 eV on Mn)", "program": "w2dynamics 1.1.5; Quantum ESPRESSO 7.5; TRIQS 4.0.2", "settings": {"double_counting": "following", "bands": "pbesol", "kelvin": 600, "anion_u": true}, "run_in": "PBEsol+DMFT at 600 K", "by_quantity": ["band gap: PBEsol+DMFT at 600 K, paramagnetic"], "in_general": "Dynamical mean-field theory solves open d shells' density–density repulsion by quantum Monte Carlo, without magnetic order, spin–orbit coupling or correlations between atoms. It starts from DFT, with a fixed U lowering anions' p levels. U is from linear response (±0.5 eV), and J 70% of the atom's. Gaps are mostly within 1 eV of measurement (Fe₂O₃'s is nearly doubled), γ within about threefold. Some Mott insulators stay metallic. This calculation starts from PBEsol's bands. In our tests its gaps on r²SCAN's and PBEsol's bands differed by up to about 0.8 eV, either way. On r²SCAN's its γ was lower in 9 of 10 metals, typically by 15%, and so further below measurement in 8. On r²SCAN's bands over a third of the high-spin oxides of Mn, Fe and Co didn't settle, and so got no values. On PBEsol's, the fluoride MnF₂'s gap is 2 to 4 eV too narrow. Quantum ESPRESSO gives the bands and U. TRIQS gives the orbitals and lattice sums, and w2dynamics the Monte Carlo, which TRIQS repeats. Our own scripts run the loop, fit the self-energy, and derive gaps, masses and γ.", "caveats": ["A broad band may give none, though it holds many states. The gap is found from a self-energy that is continued from imaginary frequencies, so gaps that differ by under about 0.4 eV may differ only by noise.", "Hund's coupling, the double counting and the use of a U on anions were chosen here to suit measured gaps, masses and heat capacities, perhaps including this crystal's."]}, "notes": ["DFT+DMFT of the paramagnet at 600 K, by w2dynamics and TRIQS on Quantum ESPRESSO's PBEsol bands without spin. The p levels are lowered by a fixed U, from linear response in other compounds: 8 eV on O. The d shells have U from linear response and J at 70% of the free atom's: 7.1 and 0.76 eV for Mn."], "values": {"paramagnet's_state_by_DMFT_(insulator_semimetal_bad_metal_damped_metal_or_Fermi_liquid)": "insulator", "paramagnet's_gap_by_DMFT_in_eV": 2.0, "magnetic_ions'_share_of_the_states_at_the_poorer_edge_of_the_gap_by_DMFT_taken_as_0_if_there_is_no_gap_or_a_wide_band_sets_it_in_%": 39, "mass_enhancement_by_DMFT": null, "electronic_heat_capacity_coefficient_γ_by_DMFT_per_formula_unit_in_mJ/(mol_K²)": null, "paramagnet's_largest_lasting_local_moment_along_one_axis_by_DMFT_in_μB": 3.0, "largest_instantaneous_local_moment_along_one_axis_by_DMFT_in_μB": 3.15}, "structure": {"cell": {"a": 12.909, "c": 5.135}, "sites": [["Pb", "8e", 0.0015, 0.3292, 0.2052], ["Pb", "8e", 0.0771, 0.124, 0.7551], ["Mn", "8e", 0.1969, 0.7735, 0.7629], ["O", "8e", 0.0614, 0.7746, 0.9006], ["O", "8e", 0.0862, 0.1889, 0.3444], ["O", "8e", 0.1443, 0.7228, 0.4357], ["O", "8e", 0.1733, 0.2579, 0.9227]], "relaxed_in": "r²SCAN+U (U = 1.7 eV on Mn)", "starting_structure": "a measured one from the Crystallography Open Database"}, "notes_on_the_results": {"notes": ["The paramagnet is an insulator, with a gap of 2.0 eV, where the bands have none. In their nearest 0.5 eV, the main bodies of states are 39% Mn d on the filled side and 74% Mn d on the empty one.", "Mn's d shell holds 4.36 electrons with its share of the bonds (4.90 in the bands), and that number fluctuates by ±0.79. Electrons in each orbital, lowest level first (x lies along a, and z at right angles to a and b): t₂g 1.07; t₂g 1.08; t₂g (dxy) 1.08; eg 0.56; eg 0.57.", "Mn's moment is 3.15 μB at any instant, as a root mean square along one axis, and 2.95 μB of that lasts rather than being screened. Its d states peak at about −1.7 and +1.5 eV from the middle of the gap. Peaks that lie over 1 eV away are rough, and may merge. A broad band may give none, though it holds many states. The gap is found from a self-energy that is continued from imaginary frequencies, so gaps that differ by under about 0.4 eV may differ only by noise."]}, "run_times": {"this_calculation": ["Quantum ESPRESSO, DFPT@PBEsol linear-response Hubbard U with its ground state (56 atoms, 1 perturbed atom, coarse k- and q-meshes): 1.7 h on 16 vCPUs (Intel Xeon)."]}}